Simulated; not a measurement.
{"formula": "C20H18", "space_group": "C2", "property": "spin–orbit splittings at the band edges", "method": {"name": "r²SCAN with spin–orbit coupling", "program": "dft", "known_error": "In our tests on 11 semiconductors with no atom heavier than tellurium, r²SCAN's split-off energies were typically 5% under the measured ones (in Carrier and Wei, arXiv:cond-mat/0403409), while its gaps are usually too narrow, and its spin splittings have had only one test against measurement (Sakano et al., arXiv:1205.3005)."}, "notes": ["The bands, and so the gap, were made self-consistent with spin–orbit coupling, with no atom moved.", "Coordinates of k are in the reciprocal axes of the conventional cell.", "The remaining notes are on the crystal's structure and ground state.", "In a crystal of molecules, the gap in r²SCAN+rVV10 was typically 35 to 45% narrower than by G₀W₀ in our tests."], "values": {"r²SCAN_gap_without_the_coupling_eV": 3.09, "r²SCAN_gap_with_the_coupling_eV": 3.09, "valence_top_at": "near k = (0.01, 0.51, −0.01)", "conduction_bottom_at": "zone-boundary point k = (1, 0, 0)", "valence_spin_splitting_meV": 0, "conduction_spin_splitting_meV": 0, "conduction_spin_splitting_coefficient_α_eV_Å": "under 0.05"}, "structure": {"cell": {"a": 11.906, "b": 4.553, "c": 13.046, "beta": 110.96}, "sites": [["C", "4c", 0.0039, 0, 0.3807], ["C", "4c", 0.0516, 0.2048, 0.4766], ["C", "4c", 0.113, 0.9346, 0.6455], ["C", "4c", 0.1136, 0.0727, 0.1517], ["C", "4c", 0.1396, 0.5839, 0.8008], ["C", "4c", 0.1639, 0.0897, 0.5697], ["C", "4c", 0.1633, 0.9036, 0.0901], ["C", "4c", 0.1879, 0.7533, 0.7367], ["C", "4c", 0.1874, 0.2449, 0.2374], ["C", "4c", 0.2129, 0.4117, 0.886], ["H", "4c", 0.0173, 0.0695, 0.134], ["H", "4c", 0.0433, 0.5846, 0.7827], ["H", "4c", 0.0601, 0.9234, 0.3365], ["H", "4c", 0.0675, 0.4239, 0.4495], ["H", "4c", 0.1072, 0.7643, 0.0242], ["H", "4c", 0.1477, 0.3758, 0.285], ["H", "4c", 0.1744, 0.2808, 0.9346], ["H", "4c", 0.2181, 0.9442, 0.539], ["H", "4c", 0.2228, 0.2702, 0.6133]], "relaxed_in": "r²SCAN+rVV10", "starting_structure": "a measured one from the Crystallography Open Database"}, "ground_state": {"method": "r²SCAN+rVV10", "program": "dft", "energy_above_hull_meV_per_atom": 155, "magnetic_order": "none"}, "notes_on_the_results": {"notes": ["Without the coupling, neither edge is a threefold level that lies clear of the other bands, so no split-off energy is given.", "Spins at the valence edge: the band's two branches lie within 1 meV of each other. The edge is a valley away from the k-points at which time reversal makes them meet, so it has no linear coefficient.", "Spins at the conduction edge: the band's two branches lie within 1 meV of each other. Near the zone-boundary point k = (1, 0, 0) they have no splitting that is linear in k, or one with a coefficient under 0.05 eV Å.", "The remaining notes are on the crystal's structure and ground state.", "Its volume ends 5% smaller than in the measured structure from which it began. The calculation leaves out thermal and zero-point expansion."]}, "run_times": {"this_property": ["r²SCAN single point (38 atoms, 36 k-points): 10 s on 4 vCPUs (AMD EPYC).", "r²SCAN single point (38 atoms, 128 k-points): 17 s on 16 vCPUs (AMD EPYC).", "r²SCAN single point with band energies, 2 runs (38 atoms, 36 k-points): 11 s (bands at 27 k-points) and 13 s (bands at 74 k-points) on 16 vCPUs (AMD EPYC).", "r²SCAN+SOC single point with band energies (38 atoms, 36 k-points, with a search for the band edges over many further k-points): 45 s on 16 vCPUs (AMD EPYC).", "Together these used 24 vCPU-minutes."]}}